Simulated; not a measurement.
{"formula": "Ce5Sn3", "space_group": "I4/mcm", "property": "a calculation that gave no result", "of": {"calculation": "small strains"}, "method": {"name": "small strains, for the crystal as relaxed in r²SCAN", "program": "The DFT code for the ground state"}, "notes": ["The remaining notes are on the crystal's structure and ground state.", "r²SCAN leaves the 4f electron of trivalent Ce at the Fermi level, which can make an insulator a metal. A partly filled 4f shell has several states in r²SCAN, and a calculation can end in one that is up to 0.1 eV per atom above the lowest.", "r²SCAN can give a metal moments that are too large, or that the real one lacks, and can choose the wrong order."], "structure": {"cell": {"a": 12.676, "c": 6.228}, "sites": [["Ce", "4b", 0, 0.5, 0.25], ["Ce", "16k", 0.084, 0.2184, 0], ["Sn", "4a", 0, 0, 0.25], ["Sn", "8h", 0.1596, 0.6596, 0]], "relaxed_in": "r²SCAN", "starting_structure": "a measured one from the Crystallography Open Database"}, "ground_state": {"method": "r²SCAN", "program": "dft", "energy_above_hull_meV_per_atom": 0, "magnetic_order": "ferromagnetic"}, "notes_on_the_results": {"notes": ["A strained cell's electrons did not reach self-consistency."]}, "run_times": {"this_calculation": ["r²SCAN relaxation in a fixed cell for the elastic constants, with its SCF unconverged, 4 runs (16 atoms, 10×10×10 k-mesh, spin-polarised): 41 to 58 min each on 32 vCPUs (Intel Xeon), summing to 3.2 h."]}}